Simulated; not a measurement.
{"formula": "La8CoRuRh2", "space_group": "P2/m", "property": "relaxed structure and formation energy", "method": {"name": "r²SCAN", "program": "dft", "known_error": "On alloys and other crystals with few anions or none in our tests, it missed measured formation enthalpies by 0.05 eV per atom and volumes by 1.5% on average. Its competing phases and elements may have used any of our builds. Put on one zero, their energies agreed within 0.13 meV per atom in nine of ten, but about one magnetic run in fifty ended in another state."}, "notes": ["A learned potential took the relaxation's first steps, and DFT finished it. No distortion of lower symmetry was looked for, except any that an order of spins or orbitals brings, so the crystal may be unstable against one.", "The hull is built from a list of measured and predicted phases of these elements, in the same method. Most of those were relaxed by a learned potential and then loosely by DFT, which in a few left the potential's cell as it was.", "In our tests the cohesive energies of 22 transition metals missed by 0.4 eV per atom on average, and a compound carries its elements' errors in proportion.", "The states at the Fermi level are averaged over about 0.1 eV.", "A label such as La1 counts that element's sites, in the structure's order.", "Our list of phases has no other structure of this formula, so none was compared.", "r²SCAN puts the magnetic metals Cr, Fe and Co too low in energy beside many of their compounds, so one that has been made can seem unstable, most of all where that element is among its competing phases. In our tests, the formation energies of CoSb, Co₂P, Zr₂Co, HfCo₂, FeGe, FeSi and Cr₃Si lay about 0.1 to 0.2 eV per atom above measured ones, but those of Pt's alloys with Cr or Fe (CrPt₃, FePt, FePt₃ and Fe₃Pt) lay about as far below."], "values": {"formation_energy_eV_per_atom": -0.362, "energy_above_hull_meV_per_atom": 51, "cohesive_energy_eV_per_atom": 4.81, "band_gap_eV": 0.0, "states_at_fermi_level_per_eV_per_atom": 0.77, "unenhanced_sommerfeld_coefficient_mJ_per_K2_per_mol_of_atoms": 1.82, "density_g_per_cm3": 6.37, "volume_Å3_per_atom": 32.08, "magnetic_order": "none", "dimensions_of_bonding": 3, "is_polar": false, "nearest_neighbours_Å": {"La–Co": 2.76, "La–Ru": 2.83, "La–Rh": 2.85}, "neighbours": {"La1": "2 Rh at 2.85 Å, 1 Co at 2.87 Å and 11 La at 3.84 to 4.24 Å", "La2": "2 Rh at 2.86 Å, 1 Ru at 2.88 Å and 11 La at 3.82 to 4.24 Å", "La3": "1 Co at 2.76 Å, 1 Ru at 2.83 Å, 1 Rh at 2.95 Å and 10 La at 3.63 to 4.18 Å", "Co": "6 La (4 at 2.76 and 2 at 2.87 Å) [octahedron, angles 82 to 98°]", "Ru": "6 La (4 at 2.83 and 2 at 2.88 Å) [octahedron, angles 80 to 100°]", "Rh": "6 La (2 at 2.85, 2 at 2.86 and 2 at 2.95 Å) [octahedron, angles 84 to 96°]"}, "lowest_mixture_of_other_formulas": [{"formula": "La7Rh3", "space_group": "P6_3mc", "share_of_atoms": 0.556, "formation_energy_eV_per_atom": -0.572, "structure_is_from": "the Materials Project"}, {"formula": "La2Ru", "space_group": "Pnma", "share_of_atoms": 0.208, "formation_energy_eV_per_atom": -0.319, "structure_is_from": "OQMD"}, {"formula": "LaCo", "space_group": "P6_3/mmc", "share_of_atoms": 0.167, "formation_energy_eV_per_atom": -0.07, "structure_is_from": "our own calculations"}, {"formula": "La4Ru", "space_group": "I4_1/amd", "share_of_atoms": 0.069, "formation_energy_eV_per_atom": -0.244, "structure_is_from": "Alexandria"}], "energy_above_that_mixture_meV_per_atom": 51}, "structure": {"cell": {"a": 6.724, "b": 8.476, "c": 6.755, "beta": 89.74}, "sites": [["La", "2m", 0.2807, 0, 0.3194], ["La", "2n", 0.2807, 0.5, 0.3218], ["La", "4o", 0.2079, 0.2446, 0.8272], ["Co", "1a", 0, 0, 0], ["Ru", "1b", 0, 0.5, 0], ["Rh", "2l", 0.5, 0.2483, 0.5]], "relaxed_in": "r²SCAN", "before_relaxation": {"source": "a calculated one from the Alexandria database", "space_group": "P2/m", "cell": {"a": 6.698, "b": 8.474, "c": 6.781, "beta": 90.1}, "sites": [["La", "2m", 0.269, 0, 0.3228], ["La", "2n", 0.2703, 0.5, 0.3277], ["La", "4o", 0.2189, 0.2459, 0.8311], ["Co", "1a", 0, 0, 0], ["Ru", "1b", 0, 0.5, 0], ["Rh", "2l", 0.5, 0.2477, 0.5]]}}, "notes_on_the_results": {"notes": ["The formation energy is relative to double hcp La, ferromagnetic fcc Co (lower in r²SCAN than its usual form), hcp Ru and fcc Rh.", "No lower state came from starting with parallel or opposed spins."]}, "run_times": {"relaxation_and_ground_state": ["The learned potential PET-OMat, first guess at the structure, which DFT may not use (12 atoms): 7 s on 4 vCPUs (AMD EPYC).", "r²SCAN single point, 2 runs (12 atoms): 25 s (96 k-points, light settings) and 58 s (36 k-points, spin-polarised) on 4 vCPUs (AMD EPYC).", "r²SCAN single point, 9 runs (12 atoms): from 18 s to 41 s (both of those: 96 k-points, spin-polarised, light settings) on 16 vCPUs (AMD EPYC), summing to 3.4 min.", "r²SCAN relaxation (12 atoms, 96 k-points, 6 steps): 26 s on 16 vCPUs (AMD EPYC).", "r²SCAN single point with band energies (12 atoms, 108 k-points, bands at 211 k-points): 31 s on 16 vCPUs (AMD EPYC).", "Together these used 75 vCPU-minutes."]}}